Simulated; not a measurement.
{"formula": "SrCoGe", "space_group": "P4/nmm", "property": "orbital make-up of the electronic states", "method": {"name": "r²SCAN+rVV10, with Löwdin's projections of the states", "program": "our DFT code", "known_error": "In our tests on 61 crystals, our DFT code and VASP agreed within 0.05 eV on a centre and 1 point on a share nine times in ten, but another choice of orbitals often changes a share by 10 to 60% of itself, and typically moves a centre by 0.1 eV, or by 0.3 for an early metal's d and 0.7 for a metal's p."}, "notes": ["Our DFT code projects the states on free atoms' orbitals, made orthogonal by Löwdin's method, and our own script averages over energy, so counts and shares are approximate.", "A shell's centre is the mean energy of the middle 80% of its filled states, over all its element's atoms, and its marks are the means around their 10% and 90% points. Its count includes its share of the bonds, so a formally empty shell has one too.", "Energies are from the Fermi level, and states are counted down to −12 eV, or −17 for Ge 4s and Ge 4p. A shell may have gaps between its marks, so its centre is a mean and needn't be a level. Weight in a distant band can pull a mark far out, and the centre too.", "Densities of states are of both spins, and are converged to about 5%, except beside narrow peaks and in dips. Those at the Fermi level are averaged over about 0.1 eV, so beside a steep edge they take in its tail.", "The rest of the states lies in shells that aren't named, such as most elements' outer s, or in no orbital, as between the atoms. Most metals' empty p shells aren't projected on, so their neighbours' counts and shares take in part of that weight.", "The empty d shell of Sr is projected on for the shares, and not for the counts.", "The d shell of Sr is wide enough to take in part of the neighbours' states, so its weight at the Fermi level can be too high.", "The remaining notes are on the crystal's structure and ground state.", "r²SCAN puts the magnetic metals Cr, Fe and Co too low in energy beside many of their compounds, so one that has been made can seem unstable, most of all where that element is among its competing phases.", "r²SCAN+rVV10 can give a metal moments that are too large, or that the real one lacks, and can choose the wrong order."], "caution": "The crystal's structure or ground state is in some doubt; see the notes after the results.", "structure": {"origin_choice": 2, "cell": {"a": 4.046, "c": 8.784}, "sites": [["Sr", "2c", 0.25, 0.25, 0.3], ["Co", "2a", 0.75, 0.25, 0], ["Ge", "2c", 0.25, 0.25, 0.86]], "relaxed_in": "r²SCAN+rVV10", "starting_structure": "a calculated one from the Alexandria database"}, "values": {"filled_shells": {"Co 3d": {"electrons_per_atom": 7.9, "centre_eV": -2.12, "lower_mark_eV": -3.7, "upper_mark_eV": -0.8}, "Ge 4s": {"electrons_per_atom": 1.6, "centre_eV": -8.71, "lower_mark_eV": -9.9, "upper_mark_eV": -4.4}, "Ge 4p": {"electrons_per_atom": 3.5, "centre_eV": -2.72, "lower_mark_eV": -4.4, "upper_mark_eV": -0.8}}, "states_at_the_fermi_level_per_eV_per_atom": 0.55, "mean_states_per_eV_per_atom_in_ranges_from_the_fermi_level": {"−1.5 to 0 eV": 0.96, "−0.3 to 0 eV": 0.6, "0 to 0.3 eV": 0.4, "0 to 1.5 eV": 0.69}, "shares_at_the_fermi_level_percent": {"Co 3d": 36, "Sr 4d": 33, "Ge 4p": 17, "Ge 4s": 3, "the rest": 12}, "states_at_the_fermi_level_per_eV_per_atom_of_its_element": {"Sr 4d": 0.54, "Co 3d": 0.59, "Ge 4s": 0.044, "Ge 4p": 0.29}}, "ground_state": {"method": "r²SCAN+rVV10", "program": "our DFT code", "energy_above_hull_meV_per_atom": 136, "magnetic_order": "antiferromagnetic"}, "notes_on_the_results": {"notes": ["Within 1.5 eV of the Fermi level the density of states, per eV and atom and averaged over about 0.1 eV, is highest (2.01) at −1.00 eV. It stays above half of that from −1.33 to −0.73 eV. Within 1.5 eV of the Fermi level it is lowest (0.34) at +0.30 eV.", "The remaining notes are on the crystal's structure and ground state.", "An estimate puts this formula's other structure higher. It rests on a stored DFT result in our DFT code's r²SCAN+rVV10.", "In its magnetic order, a distortion strains the crystal by up to 0.8%, which is averaged out in the structure that is given."]}, "run_times": {"this_property": ["Our DFT code, r²SCAN+rVV10 single point with density of states, 2 runs (12 atoms, 144 k-points, 1,152-point k-mesh for the density of states, spin-polarised): 71 to 81 s each on 16 vCPUs (AMD EPYC).", "Of these, the runs added for the analysis of the shells (methods run: r²SCAN+rVV10) used 19 vCPU-minutes.", "Of these, the runs added for the analysis of the Fermi level (methods run: r²SCAN+rVV10) used 22 vCPU-minutes.", "A calculation may also rest on runs that weren't added for it."]}}